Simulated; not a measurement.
{"formula": "SrAl3(BO3)4", "space_group": "R32", "property": "Bader charges", "method": {"name": "r²SCAN, with Bader's analysis of the density", "program": "our DFT code", "known_error": "In our tests on over 100 crystals, our DFT code's and VASP's mean charges of an element differed by 0.01 e in the median, and by about 0.3 e at most, in perchlorates, where our DFT code's match a calculation with all the electrons."}, "notes": ["Sites are numbered by element in the order of the structure's list, and are given only where an element's atoms differ by 0.05 e or more.", "A Bader charge is not an oxidation state: in a salt it's usually smaller, and in an alloy it also counts how the atoms share the space.", "Our own script averages the atoms' charges, and gives any maximum of the density on a bond between two like atoms of a non-metal or metalloid to those atoms.", "The remaining notes are on the crystal's structure and ground state.", "By the formula's charges, its anions' p bands have holes, which r²SCAN tends to spread too far. A real crystal would probably trap those, on single anions or between two, and so have a wider gap.", "r²SCAN can choose the wrong magnetic order, or give one to a crystal that really has none."], "caution": "The crystal's structure or ground state is in some doubt; see the notes after the results.", "structure": {"cell": {"a": 9.328, "c": 7.45}, "sites": [["Sr", "3a", 0, 0, 0], ["Al", "9d", 0.5585, 0, 0], ["B", "3b", 0, 0, 0.5], ["B", "9e", 0.4394, 0, 0.5], ["O", "9e", 0.589, 0, 0.5], ["O", "9e", 0.8519, 0, 0.5], ["O", "18f", 0.0361, 0.2256, 0.1982]], "relaxed_in": "r²SCAN", "starting_structure": "a calculated one from the Alexandria database"}, "values": {"mean_charges_e": {"Sr": 1.65, "Al": 2.61, "B": 2.43, "O": -1.6}, "charges_of_unlike_sites_e": {"O1": -1.66, "O2": -1.59, "O3": -1.58}, "mean_basin_volumes_Å3": {"Sr": 14.9, "Al": 3.2, "B": 1.4, "O": 13.1}}, "ground_state": {"method": "r²SCAN", "program": "our DFT code", "energy_above_hull_meV_per_atom": 64, "magnetic_order": "ferromagnetic", "kind_of_order_is_decided_in_this_method": false}, "notes_on_the_results": {"notes": ["The remaining notes are on the crystal's structure and ground state.", "The magnetic order is undecided, since a rougher run with opposed spins, which are slight within the atomic spheres, ended near or below parallel spins and wasn't followed up."]}, "run_times": {"this_property": ["Our DFT code, r²SCAN single point with Bader charges (20 atoms, 208 k-points, spin-polarised): 24 s on 16 vCPUs (AMD EPYC)."]}}